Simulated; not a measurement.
{"formula": "YbPdBi", "space_group": "F-43m", "property": "orbital make-up of the electronic states", "method": {"name": "r²SCAN+rVV10, with Löwdin's projections of the states", "program": "our DFT code", "known_error": "In our tests on 61 crystals, our DFT code and VASP agreed within 0.05 eV on a centre and 1 point on a share nine times in ten, but another choice of orbitals often changes a share by 10 to 60% of itself, and typically moves a centre by 0.1 eV, or by 0.3 for an early metal's d and 0.7 for a metal's p."}, "notes": ["Our DFT code projects the states on free atoms' orbitals, made orthogonal by Löwdin's method, and our own script averages over energy, so counts and shares are approximate.", "A shell's centre is the mean energy of the middle 80% of its filled states, over all its element's atoms, and its marks are the means around their 10% and 90% points. Its count includes its share of the bonds, so a formally empty shell has one too.", "Energies are from the Fermi level, and states are counted down to −12 eV, or −17 for Yb 5d, Bi 6s and Bi 6p. A shell may have gaps between its marks, so its centre is a mean and needn't be a level. Weight in a distant band can pull a mark far out, and the centre too.", "Densities of states are of both spins, and are converged to about 5%, except beside narrow peaks and in dips. Those at the Fermi level are averaged over about 0.1 eV, so beside a steep edge they take in its tail.", "The rest of the states lies in shells that aren't named, such as most elements' outer s, or in no orbital, as between the atoms. Most metals' empty p shells aren't projected on, so their neighbours' counts and shares take in part of that weight.", "The d shell of Yb is wide enough to take in part of the neighbours' states, so its weight in the filled states and at the Fermi level can be too high.", "These states are calculated without spin–orbit coupling, which would split Bi 6p and Yb 4f.", "The remaining notes are on the crystal's structure and ground state.", "r²SCAN binds trivalent Yb too weakly, by about 0.6 eV for each Yb atom beyond its usual error, and divalent YbCl₂ by 0.4, in our tests against measurement. It also puts Yb's filled 4f levels too high, which narrows the gap of a compound of divalent Yb or closes it.", "r²SCAN+rVV10 can give a metal moments that are too large, or that the real one lacks, and can choose the wrong order."], "caution": "The crystal's structure or ground state is in some doubt; see the notes after the results.", "structure": {"cell": {"a": 6.662}, "sites": [["Yb", "4a", 0, 0, 0], ["Pd", "4c", 0.25, 0.25, 0.25], ["Bi", "4b", 0.5, 0.5, 0.5]], "relaxed_in": "r²SCAN+rVV10", "starting_structure": "a calculated one from the Materials Project"}, "values": {"filled_shells": {"Yb 5d": {"electrons_per_atom": 1.9, "centre_eV": null, "lower_mark_eV": null, "upper_mark_eV": -0.3}, "Yb 4f": {"electrons_per_atom": 13.5, "centre_eV": -0.89, "lower_mark_eV": -1.3, "upper_mark_eV": -0.4}, "Pd 4d": {"electrons_per_atom": 9.4, "centre_eV": -2.92, "lower_mark_eV": -3.8, "upper_mark_eV": -1.5}, "Bi 6s": {"electrons_per_atom": 1.5, "centre_eV": -10.85, "lower_mark_eV": -11.2, "upper_mark_eV": -7.2}, "Bi 6p": {"electrons_per_atom": 3.5, "centre_eV": -2.39, "lower_mark_eV": -4.4, "upper_mark_eV": -0.4}}, "states_at_the_fermi_level_per_eV_per_atom": 2.07, "mean_states_per_eV_per_atom_in_ranges_from_the_fermi_level": {"−1.5 to 0 eV": 3.49, "−0.3 to 0 eV": 1.22, "0 to 0.3 eV": 0.87, "0 to 1.5 eV": 0.24}, "shares_at_the_fermi_level_percent": {"Yb 4f": 78, "Bi 6p": 9, "Yb 5d": 7, "Pd 4d": 5, "the rest": 1}, "states_at_the_fermi_level_per_eV_per_atom_of_its_element": {"Yb 5d": 0.41, "Yb 4f": 4.85, "Pd 4d": 0.29, "Bi 6s": 0.014, "Bi 6p": 0.56}}, "ground_state": {"method": "r²SCAN+rVV10", "program": "our DFT code", "energy_above_hull_meV_per_atom": 0, "magnetic_order": "antiferromagnetic", "kind_of_order_is_decided_in_this_method": false}, "notes_on_the_results": {"notes": ["Part of Yb 5d lies far down, among the s bands, which pull its lower mark down to −10.5 eV, and can pull its centre too, which comes out at −3.10 eV, so neither is given as a value.", "Within 1.5 eV of the Fermi level the density of states, per eV and atom and averaged over about 0.1 eV, is highest (12.45) at −1.00 eV. It stays above half of that from −1.13 to −0.88 eV. Within 1.5 eV of the Fermi level it is lowest (0.011) at +1.35 eV.", "The remaining notes are on the crystal's structure and ground state.", "Learned potentials relaxed some other structures of this formula and put them higher, and DFT didn't calculate them, so one may still be lower.", "The magnetic order is undecided, since the lowest states are too close to rank with confidence.", "Spin–orbit coupling takes the ground state's density of states at the Fermi level from 2.07 to 4.07 per eV per atom. So large a change may come from a sharp peak, and is then unreliable.", "Spin–orbit coupling takes the ground state's largest spin moment from 0.38 to 0.26 μB."]}, "run_times": {"this_property": ["Our DFT code, r²SCAN+rVV10 single point with density of states (12 atoms, 6×6×6 k-mesh, 11×11×11 k-mesh for the density of states, spin-polarised): 12 min on 16 vCPUs (AMD EPYC)."]}}